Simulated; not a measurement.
{"formula": "Y2Ag7Al3", "space_group": "P2/m", "property": "plasma frequency and Fermi velocity", "method": {"name": "r²SCAN", "program": "The DFT code and BoltzTraP2 26.3.1", "known_error": "In our tests on 28 metals, its plasma frequencies missed the measured ones by 13% in the median and were mostly too high, most of all in the magnets Fe and FeSn, at 1.7 and 2.6 times the measured."}, "notes": ["BoltzTraP2 interpolated the bands from 1785 irreducible k-points. The sums over the Fermi surface are at 300 K, without spin–orbit coupling. The plasma frequency is Drude's, unscreened. All electrons are taken to have one mean free path λ, which isn't calculated. Correlations that make electrons heavier are left out."], "values": {"plasma_frequency_eV": 4.48, "rms_fermi_velocity_1e5_m_per_s": 6.16, "resistivity_times_mean_free_path_1e-16_ohm_m2": 16.4, "lowest_plasma_frequency_eV": 3.93, "highest_plasma_frequency_eV": 5.14, "resistivity_times_mean_free_path_along_best_axis_1e-16_ohm_m2": 12.7, "resistivity_times_mean_free_path_along_worst_axis_1e-16_ohm_m2": 20.7}, "structure": {"cell": {"a": 5.526, "b": 4.525, "c": 9.24, "beta": 90.51}, "sites": [["Y", "2m", 0.2406, 0, 0.749], ["Ag", "1b", 0, 0.5, 0], ["Ag", "1e", 0.5, 0.5, 0], ["Ag", "1f", 0, 0.5, 0.5], ["Ag", "2m", 0.2552, 0, 0.0933], ["Ag", "2m", 0.2699, 0, 0.4123], ["Al", "1h", 0.5, 0.5, 0.5], ["Al", "2n", 0.2427, 0.5, 0.2486]], "relaxed_in": "r²SCAN", "starting_structure": "a calculated one, made by putting other elements into a structure from the Materials Project or the Crystallography Open Database and relaxing it with the learned potential PET-OMat"}, "ground_state": {"method": "r²SCAN", "program": "dft", "energy_above_hull_meV_per_atom": 39, "magnetic_order": "none"}, "notes_on_the_results": {"notes": ["The plasma frequency is 5.14 eV along b, 4.29 at 2° from c and 3.93 at 2° from the normal to the bc plane, with a root mean square of 4.48. On their own k-mesh, these sums have 0.39 states per eV and atom at the Fermi level.", "The resistivity times λ is 12.7 × 10⁻¹⁶ Ω m² along b, 17.8 at 5° from c and 20.7 at 5° from the normal to the bc plane, with a harmonic mean of 16.4."]}, "run_times": {"this_property": ["r²SCAN single point with band energies, 8 runs (12 atoms, 180 k-points): from 11 s (bands at 95 k-points) to 41 s (bands at 320 k-points) on 16 vCPUs (AMD EPYC), summing to 3.2 min.", "BoltzTraP2, band interpolation and Boltzmann transport, 4 runs (12 atoms, 8 bands): from 5 s (95 irreducible k-points) to 19 s (1,785 irreducible k-points) on 4 vCPUs (AMD EPYC), summing to 41 s.", "Together these used 54 vCPU-minutes."]}}